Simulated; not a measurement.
{"formula": "IrZn2Ga", "space_group": "P6_3/mmc", "property": "plasma frequency and Fermi velocity", "method": {"name": "r²SCAN", "program": "The DFT code and BoltzTraP2 26.3.1", "known_error": "In our tests on 28 metals, its plasma frequencies missed the measured ones by 13% in the median and were mostly too high, most of all in the magnets Fe and FeSn, at 1.7 and 2.6 times the measured."}, "notes": ["BoltzTraP2 interpolated the bands from 364 irreducible k-points. The sums over the Fermi surface are at 300 K, without spin–orbit coupling. The plasma frequency is Drude's, unscreened. All electrons are taken to have one mean free path λ, which isn't calculated. Correlations that make electrons heavier are left out."], "values": {"plasma_frequency_eV": 5.77, "rms_fermi_velocity_1e5_m_per_s": 6.39, "resistivity_times_mean_free_path_1e-16_ohm_m2": 10.7, "lowest_plasma_frequency_eV": 4.78, "highest_plasma_frequency_eV": 6.2, "resistivity_times_mean_free_path_along_best_axis_1e-16_ohm_m2": 9.75, "resistivity_times_mean_free_path_along_worst_axis_1e-16_ohm_m2": 13.4}, "structure": {"cell": {"a": 4.205, "c": 8.02}, "sites": [["Ir", "2c", "1/3", "2/3", 0.25], ["Zn", "4f", "1/3", "2/3", 0.5742], ["Ga", "2b", 0, 0, 0.25]], "relaxed_in": "r²SCAN", "starting_structure": "a calculated one from the Alexandria database"}, "ground_state": {"method": "r²SCAN", "program": "dft", "energy_above_hull_meV_per_atom": 28, "magnetic_order": "none"}, "notes_on_the_results": {"notes": ["The plasma frequency is 6.20 eV in the ab plane and 4.78 along c, with a root mean square of 5.77. On their own k-mesh, these sums have 0.48 states per eV and atom at the Fermi level.", "The resistivity times λ is 9.75 × 10⁻¹⁶ Ω m² in the ab plane and 13.4 along c, with a harmonic mean of 10.7."]}, "run_times": {"this_property": ["r²SCAN single point with band energies, 2 runs (8 atoms, 500 k-points): 11 s (bands at 64 k-points) and 25 s (bands at 150 k-points) on 4 vCPUs (AMD EPYC).", "r²SCAN single point with band energies, 3 runs (8 atoms, 500 k-points): from 10 s to 11 s (both of those: bands at 320 k-points) on 16 vCPUs (AMD EPYC), summing to 32 s.", "BoltzTraP2, band interpolation and Boltzmann transport, 3 runs (8 atoms, 5 bands): from 13 s (150 irreducible k-points) to 16 s (364 irreducible k-points) on 4 vCPUs (AMD EPYC), summing to 43 s.", "Together these used 14 vCPU-minutes."]}}